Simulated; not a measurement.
{"formula": "BiScO3", "space_group": "R3m", "property": "band gap", "method": {"name": "HSE06, without phonons or spin–orbit coupling, but for the values that name the coupling", "program": "dft", "known_error": "In our tests on 56 compounds of Tl, Pb or Bi, HSE06 without spin–orbit coupling missed the measured gap by 0.5 eV on average, and was usually too wide."}, "notes": ["The change that spin–orbit coupling makes to the gap is from HSE06 made self-consistent with it.", "In our tests on 16 gaps under 4 eV, HSE06 with the coupling was 0.2 eV narrower than measured on average, and it can be 1 eV narrower in an ionic crystal.", "Coordinates of k are in the reciprocal axes of the conventional cell."], "values": {"band_gap_eV": 4.3, "gap_type": "indirect", "valence_top_at": "zone-boundary point k = (0, 0, 1.5)", "conduction_bottom_at": "zone-boundary point k = (0.5, 0, 0.5)", "least_direct_gap_eV": 4.65, "least_direct_gap_at": "zone-boundary point k = (0.5, 0, 0.5)", "band_gap_with_spin_orbit_eV": 4.08, "least_direct_gap_with_spin_orbit_eV": 4.4}, "structure": {"cell": {"a": 5.847, "c": 7.436}, "sites": [["Bi", "3a", 0, 0, 0], ["Sc", "3a", 0, 0, 0.4091], ["O", "9b", 0.1545, 0.8455, 0.198]], "relaxed_in": "r²SCAN", "starting_structure": "a calculated one from the Open Quantum Materials Database"}, "ground_state": {"method": "r²SCAN", "program": "dft", "energy_above_hull_meV_per_atom": 47, "band_gap_eV": 3.41, "band_gap_with_spin_orbit_eV": 3.17, "magnetic_order": "none"}, "notes_on_the_results": {"notes": ["The remaining notes are on the crystal's structure and ground state.", "Another structure of this formula, one from the Materials Project in space group C2/c, lies 22 meV per atom below the crystal."]}, "run_times": {"this_property": ["HSE06 single point with band energies, 2 runs (5 atoms): 8 s (54 k-points, bands at 2 k-points) and 9 s (80 k-points, bands at 5 k-points) on 16 vCPUs (AMD EPYC).", "HSE06+SOC single point with band energies (5 atoms, 54 k-points, bands at 2 k-points): 37 s on 16 vCPUs (AMD EPYC).", "Together these used 14 vCPU-minutes."]}}